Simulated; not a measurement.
{"material": "amorphous Ge₂₂Sb₂₀S₃₉Se₁₉", "family": "infrared chalcogenide glasses", "design": {"base": "S", "second": "Sb", "second_percent": 20, "third": "Ge", "third_percent": 22, "fourth": "Se", "fourth_percent": 19}, "nominal_atomic_percent": {"Ge": 22.0, "S": 39.0, "Sb": 20.0, "Se": 19.0}, "method": "One cell of this glass, which learned potentials quenched from the melt and DFT then relaxed. One cell's values scatter about the glass's. The melts were cooled under a load, which was chosen to bring six trial glasses near their measured densities. So fast a quench leaves more disorder than a real glass has, and the composition may really crystallise or unmix. VASP then calculated the cells in r²SCAN+rVV10 at one k-point, without spin. A cell counts as relaxed if no force is over 0.15 eV/Å. A learned potential proposes how the ions follow a strain or a field, and directions in which it slides are pinned. That can leave one cell's modulus a fifth too high. The moduli are Voigt's averages, an upper bound. Neighbours are counted within 0.4 Å of the sum of their covalent radii but not across four-membered rings, and their means are over the atoms. The mean bond length averages each kind of bond's median. The formation energy is from the elements' crystals and molecules, whose runs had their own cutoff and k-meshes, with no correction. The electrons' responses are plain r²SCAN's. The spectrum is of independent electrons on a finer mesh, with the empty bands raised by HSE06's shift. Tauc's line is fitted where α is 100,000 to 400,000 per cm. The index is at 1550 nm, from that spectrum alone. The index leaves out the defects' absorption, below the Tauc gap or under 0.25 eV in r²SCAN. A nearly gapless cell's index can be a fifth from the others'.", "check_against_measurements": {"summary": "Against measurements on chalcogenide films and glasses, this method's mean error, and its root-mean-square error in a change, were: density 3% low and 4% (32 cases, and 1 with no value); Young's modulus 14% low and 20% (32 cases); index 7% high and 11% (18 cases); dielectric constant κ 4% high and 24% (8 cases, and 2 with no value); Tauc gap 22% low and 29% (27 cases). Over amorphous materials of all sorts, they were 1% high and 2% for 50 bond lengths, and 1% high and 13% for 53 coordination numbers. Between like materials the Tauc gap did no better than predicting no change. There were too few cases to judge dielectric constant κ. No formation energy or thermal conductivity was compared.", "properties": {"density": {"bar": "met", "least_change_taken_as_resolved": "10%"}, "Young's modulus": {"bar": "missed, with an error in a change of 20%, against a bar of 13% and 44% for predicting no change", "least_change_taken_as_resolved": "22%"}, "refractive index": {"bar": "missed, with an error in a change of 11%, against a bar of 3.5% and 22% for predicting no change", "least_change_taken_as_resolved": "13%"}, "mean bond length": {"bar": "missed, with an error in a change of 2.7% among films, against a bar of 2% and 22% for predicting no change", "least_change_taken_as_resolved": "4%"}, "mean coordination number": {"bar": "missed, with an error in a change of 13% (15% among films), against a bar of 10% and 69% for predicting no change", "least_change_taken_as_resolved": "17%"}}, "failed": {"Tauc gap, between like materials": "an error in a change of 29%, against a bar of 9% and 24% for predicting no change"}}, "atoms_in_the_cell": {"Ge": 22, "S": 39, "Sb": 20, "Se": 19}, "density_g_per_cm3": 3.955, "mean_coordination": 2.7, "mean_bond_length_angstrom": 2.428, "formation_energy_ev_per_atom": -0.193, "failures": ["It gave no elastic constants. The learned potential, which proposes the ions' moves, kept sliding into other minima."], "structure_from_the_learned_potential": {"cubic_cell_side_angstrom": 13.973, "positions_angstrom": {"Ge": [[10.794, 12.656, 3.843], [11.4, 5.065, 6.206], [9.521, 4.931, 3.019], [7.409, 0.85, 8.194], [2.138, 3.297, 3.932], [7.093, 12.712, 3.124], [6.376, 13.225, 13.457], [2.729, 2.051, 0.338], [11.425, 1.342, 6.87], [13.263, 12.161, 6.537], [1.955, 10.627, 12.678], [7.586, 6.854, 3.943], [13.324, 3.155, 13.614], [2.427, 2.81, 11.352], [12.121, 8.897, 7.258], [4.794, 4.966, 9.954], [4.835, 12.611, 7.651], [10.953, 7.01, 10.026], [9.483, 6.598, 6.946], [1.943, 13.961, 6.035], [5.694, 4.931, 13.555], [7.113, 12.892, 11.13]], "S": [[4.086, 3.557, 5.095], [9.258, 12.255, 11.389], [9.787, 7.107, 3.537], [5.557, 0.758, 6.865], [7.278, 11.302, 4.795], [8.574, 2.526, 7.312], [2.635, 12.932, 7.966], [12.643, 13.636, 3.072], [7.647, 6.017, 13.742], [5.665, 3.95, 8.181], [8.175, 12.775, 7.747], [10.341, 4.364, 1.067], [5.62, 7.068, 9.98], [13.937, 0.873, 13.839], [4.003, 9.791, 12.484], [0.393, 3.3, 5.312], [1.951, 1.605, 2.546], [11.86, 3.589, 7.976], [12.319, 11.474, 13.796], [1.458, 12.29, 11.328], [13.034, 8.211, 1.577], [6.201, 9.519, 7.438], [10.487, 9.119, 10.482], [5.711, 3.813, 11.644], [2.777, 9.125, 8.988], [0.6, 1.983, 10.17], [9.132, 5.945, 9.134], [11.685, 2.61, 12.098], [9.401, 9.079, 13.919], [7.299, 4.849, 3.019], [2.449, 8.786, 3.627], [0.883, 11.907, 4.988], [0.753, 8.799, 12.2], [10.964, 0.732, 9.175], [11.071, 12.187, 6.012], [13.33, 10.596, 8.163], [7.56, 1.082, 13.951], [5.389, 0.161, 3.069], [4.154, 13.425, 13.514]], "Sb": [[13.038, 10.726, 2.033], [9.761, 3.179, 9.389], [13.597, 5.616, 4.679], [4.498, 7.806, 7.823], [5.241, 11.413, 10.001], [10.153, 12.304, 9.095], [5.023, 10.803, 5.698], [3.47, 6.602, 4.502], [2.997, 7.886, 11.162], [6.829, 1.953, 2.124], [9.791, 11.473, 0.347], [13.006, 0.615, 11.398], [1.428, 8.274, 1.121], [3.718, 2.661, 7.395], [6.401, 8.072, 0.246], [3.578, 13.573, 11.063], [12.379, 3.385, 2.082], [1.378, 9.263, 5.844], [11.617, 0.764, 1.082], [11.555, 8.638, 12.712]], "Se": [[12.896, 8.755, 5.016], [11.359, 6.052, 12.105], [10.333, 3.468, 4.681], [6.104, 8.35, 2.903], [1.396, 4.289, 13.197], [4.792, 3.425, 1.295], [7.118, 1.242, 10.488], [1.789, 10.935, 1.076], [7.242, 6.282, 6.218], [9.769, 9.004, 7.017], [9.021, 0.214, 3.455], [2.469, 4.817, 9.693], [4.165, 6.675, 13.843], [10.281, 10.569, 2.845], [1.545, 6.469, 6.356], [12.787, 6.956, 8.484], [2.179, 5.329, 2.653], [13.788, 0.303, 7.437], [6.823, 11.449, 1.094]]}}, "structure_relaxed_by_dft": {"cubic_cell_side_angstrom": 14.176, "positions_angstrom": {"Ge": [[10.635, 12.899, 4.136], [11.492, 5.24, 6.565], [9.609, 4.796, 3.269], [7.734, 0.833, 8.21], [2.082, 3.42, 4.099], [7.219, 13.309, 2.823], [6.439, 13.389, 13.394], [2.64, 2.156, 0.435], [11.91, 1.328, 7.102], [13.632, 12.34, 6.848], [2.156, 10.796, 12.84], [7.645, 6.778, 4.191], [13.408, 2.978, 13.897], [2.424, 2.844, 11.682], [12.204, 9.244, 7.461], [4.908, 5.05, 10.185], [5.065, 12.913, 7.492], [11.038, 7.123, 10.228], [9.693, 7.093, 7.095], [1.945, 14.151, 6.052], [5.51, 4.938, 13.748], [7.27, 12.967, 11.106]], "S": [[4.049, 3.634, 5.28], [9.311, 12.177, 11.347], [9.808, 7.013, 3.584], [5.817, 0.901, 6.911], [7.435, 12.023, 4.605], [8.884, 2.556, 7.435], [2.882, 13.094, 7.937], [12.662, 13.629, 3.12], [7.521, 5.822, 0.025], [5.827, 4.111, 8.36], [8.424, 12.946, 7.708], [10.333, 4.116, 1.277], [5.589, 7.154, 10.423], [14.115, 0.749, 14.048], [4.214, 9.974, 12.436], [0.328, 3.418, 5.463], [1.891, 1.744, 2.663], [12.171, 3.676, 8.199], [12.428, 11.44, 0.024], [1.579, 12.402, 11.412], [13.286, 8.279, 1.777], [5.955, 9.732, 6.604], [10.743, 9.214, 10.902], [5.696, 3.772, 11.862], [2.898, 9.385, 9.109], [0.729, 1.889, 10.426], [9.316, 6.121, 9.215], [11.92, 2.601, 12.219], [9.483, 8.977, 0.051], [7.387, 4.652, 3.5], [2.429, 8.924, 3.784], [0.902, 12.133, 5.184], [0.761, 9.07, 12.576], [11.225, 0.76, 9.335], [11.524, 12.651, 6.31], [13.606, 10.755, 8.442], [7.604, 1.092, 13.665], [5.566, 0.603, 2.716], [4.225, 13.593, 13.373]], "Sb": [[13.143, 10.788, 2.318], [10.156, 3.08, 9.538], [13.587, 5.75, 4.915], [4.222, 8.199, 7.401], [5.4, 11.578, 9.837], [10.392, 12.197, 9.038], [5.086, 11.528, 5.201], [3.392, 6.762, 4.539], [3.314, 7.98, 11.139], [7.136, 2.193, 1.633], [9.964, 11.324, 0.595], [13.212, 0.578, 11.567], [1.346, 8.494, 0.891], [3.938, 2.747, 7.604], [6.463, 7.999, 0.416], [3.644, 13.689, 10.912], [12.423, 3.132, 2.197], [1.59, 9.205, 6.132], [11.691, 0.496, 1.13], [11.698, 8.533, 13.098]], "Se": [[12.848, 8.835, 5.24], [11.482, 6.023, 12.259], [10.772, 3.476, 4.818], [6.116, 8.221, 3.081], [1.218, 4.263, 13.526], [4.664, 3.498, 1.251], [7.289, 1.141, 10.488], [1.919, 11.109, 1.022], [7.36, 6.609, 6.502], [9.897, 9.771, 7.699], [9.077, 0.626, 2.826], [2.585, 4.722, 9.898], [4.138, 6.821, 14.004], [10.586, 10.497, 3.069], [1.439, 6.519, 6.47], [12.819, 7.206, 8.617], [2.068, 5.404, 2.774], [0.057, 0.27, 7.779], [6.799, 11.782, 1.008]]}}, "run_times": ["melt and quench on a learned NEP in LAMMPS, and an anneal on PET-MAD-S 1.6, 6 runs (100 atoms): 959 to 1,001 s each on 4 vCPUs (AMD EPYC).", "r²SCAN+rVV10 relaxation in VASP, 6 runs (100 atoms): 412 to 3,378 s each on 16 vCPUs (AMD EPYC, Intel Xeon).", "r²SCAN response to a field in VASP, 4 runs (100 atoms): 1,427 to 3,302 s each on 16 vCPUs (AMD EPYC).", "r²SCAN+rVV10 force constants in VASP, 4 runs (100 atoms): 411 to 780 s each on 16 vCPUs (AMD EPYC, Intel Xeon).", "r²SCAN+rVV10 elastic constants in VASP, 5 runs (100 atoms): 642 to 1,162 s each on 16 vCPUs (AMD EPYC, Intel Xeon).", "HSE06 levels in VASP, 4 runs (100 atoms): 145 to 196 s each on 16 vCPUs (AMD EPYC, Intel Xeon).", "r²SCAN optical spectrum in VASP, 4 runs (100 atoms): 452 to 703 s each on 16 vCPUs (AMD EPYC, Intel Xeon).", "r²SCAN+rVV10 elastic constants in VASP, with no result: 233 s on 16 vCPUs (AMD EPYC)."]}